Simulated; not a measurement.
{"formula": "SrTa2N4", "space_group": "Cmcm", "property": "Seebeck coefficient against doping and temperature", "of": {"carriers": "holes"}, "method": {"name": "Boltzmann equation at a constant relaxation time, on HSE06's bands with spin–orbit coupling, as our own script fitted them to its levels and r²SCAN's", "program": "The DFT code and BoltzTraP2 26.3.1", "known_error": "In our tests on 16 doped crystals with gaps under 1 eV in r²SCAN, it missed 66 measured coefficients by 20 μV/K in the median, and nine in ten by under 70. Our checks add no k-points between the lines that a note describes, so a value can occasionally be off by several times what they show, above all where many bands cross near an edge, as in a supercell."}, "notes": ["Each mass is that of one parabolic band with as many holes and the same conductivity or Seebeck coefficient. Those are of the holes alone, and count the undoped crystal's own among them.", "The values without an axis are for grains of all orientations side by side.", "While one sign of carrier conducts, the coefficient depends on how the relaxation time changes with energy, and not on its length. The second set of values has scattering in proportion to the density of states, which in doped crystals missed measurements by more, nearly always falling short, and sometimes had the wrong sign.", "Doping only moves the Fermi level in the static crystal's bands, which is crude at 10²¹ per cm³. Phonon drag and polarons are left out, and whether the crystal can be so doped or so heated isn't calculated."], "caution": "Some of these results are doubtful; see the notes after them.", "structure": {"cell": {"a": 3.131, "b": 10.521, "c": 10.651}, "sites": [["Sr", "4c", 0, 0.1102, 0.25], ["Ta", "8f", 0, 0.3648, 0.074], ["N", "4a", 0, 0, 0], ["N", "4c", 0, 0.4245, 0.25], ["N", "8f", 0, 0.2547, 0.6038]], "relaxed_in": "r²SCAN", "starting_structure": "a calculated one from the Alexandria database"}, "values": {"net_doping_per_cm3": [1e+18, 1e+19, 1e+20, 1e+21], "seebeck_coefficient_microvolt_per_K": {"300 K": [608, 413, 232, 88], "600 K": [721, 523, 328, 150], "900 K": [712, 573, 376, 186]}, "seebeck_coefficient_with_scattering_by_density_of_states_microvolt_per_K": {"300 K": [456, 263, 112, 25], "600 K": [609, 412, 224, 81], "900 K": [176, 484, 298, 131]}, "seebeck_coefficient_by_axis_microvolt_per_K": {"a": {"300 K": [594, 400, 225, 103], "600 K": [737, 539, 346, 176], "900 K": [701, 601, 405, 217]}, "b": {"300 K": [612, 417, 236, 92], "600 K": [729, 531, 336, 159], "900 K": [696, 584, 388, 199]}, "c": {"300 K": [615, 419, 234, 79], "600 K": [709, 511, 314, 129], "900 K": [726, 549, 351, 156]}}, "conductivity_over_relaxation_time_1e18_per_ohm_m_s": {"300 K": [0.029, 0.29, 2.7, 22], "600 K": [0.022, 0.22, 2.1, 18], "900 K": [0.018, 0.17, 1.7, 15]}, "conductivity_over_relaxation_time_by_axis_1e18_per_ohm_m_s": {"a": {"300 K": [0.027, 0.27, 2.4, 20], "600 K": [0.021, 0.21, 2.0, 18], "900 K": [0.02, 0.18, 1.8, 17]}, "b": {"300 K": [0.013, 0.13, 1.3, 10], "600 K": [0.011, 0.11, 1.0, 9.1], "900 K": [0.0094, 0.088, 0.87, 8.0]}, "c": {"300 K": [0.046, 0.46, 4.5, 35], "600 K": [0.034, 0.34, 3.3, 27], "900 K": [0.026, 0.25, 2.5, 21]}}, "undoped_seebeck_coefficient_microvolt_per_K": {"600 K": -458, "900 K": -357}, "undoped_seebeck_coefficient_with_scattering_by_density_of_states_microvolt_per_K": {"600 K": -956, "900 K": -656}, "undoped_seebeck_coefficient_by_axis_microvolt_per_K": {"a": {"600 K": -691, "900 K": -486}, "b": {"600 K": -637, "900 K": -456}, "c": {"600 K": null, "900 K": null}}, "undoped_conductivity_over_relaxation_time_1e18_per_ohm_m_s": {"600 K": 9.8e-05, "900 K": 0.008}, "undoped_conductivity_over_relaxation_time_by_axis_1e18_per_ohm_m_s": {"a": {"600 K": 0.00015, "900 K": 0.013}, "b": {"600 K": 6.7e-05, "900 K": 0.0055}, "c": {"600 K": 7.6e-05, "900 K": 0.0057}}, "undoped_carriers_of_each_sign_per_cm3": {"600 K": 1200000000000000.0, "900 K": 1e+17}, "fermi_level_below_the_valence_band_top_eV": {"300 K": [-0.1, -0.04, 0.03, 0.13], "600 K": [-0.29, -0.17, -0.04, 0.1], "900 K": [-0.5, -0.32, -0.14, 0.06]}, "conductivity_mass_in_electron_masses": {"300 K": [0.97, 0.98, 1.0, 1.3], "600 K": [1.3, 1.3, 1.3, 1.6], "900 K": [1.6, 1.6, 1.6, 1.8]}, "seebeck_mass_in_electron_masses": {"300 K": [2.4, 2.5, 2.7, 3.1], "600 K": [2.9, 2.9, 2.9, 3.0], "900 K": [2.9, 2.9, 2.9, 2.8]}, "highest_power_factor_over_relaxation_time_1e10_W_per_m_K2_s": {"300 K": 19, "600 K": 41, "900 K": 54}, "doping_at_that_power_factor_per_cm3": {"300 K": 4e+20, "600 K": 8e+20, "900 K": 1e+21}, "seebeck_coefficient_at_that_power_factor_microvolt_per_K": {"300 K": 134, "600 K": 163, "900 K": 186}, "gap_of_these_bands_eV": 1.15}, "ground_state": {"method": "r²SCAN", "program": "dft", "energy_above_hull_meV_per_atom": 3, "magnetic_order": "none"}, "notes_on_the_results": {"notes": ["The bands are r²SCAN's, corrected by a fit to HSE06's own levels at 41 k-points. Near the edges the fit misses a point that is left out of it by about 2 meV, on average.", "The bands have a gap of 1.15 eV, against a gap of 0.61 eV in r²SCAN with spin–orbit coupling.", "Within 0.3 eV of their top, the valence bands have maxima at Γ (one valley), at a point near k = (0.06, 0.99, 0.5) (2 valleys, 0.04 eV lower), at the zone-boundary point k = (0, 1, 0.5) (one valley, 0.05 eV lower) and at a point near k = (0.22, 0, 0.5) (2 valleys, shared by 2 bands, 0.14 eV lower). Here k is in the reciprocal axes of the conventional cell. Valleys with a barrier of under 15 meV between them count as one. Where two bands cross, the interpolation can make the crossing look like a valley.", "The sums count the calculated bands' states within 1.2 eV of the band edges, with BoltzTraP2's limit on the Fermi function's argument (fd._FD_XMAX) set to 60. For the second set, our script finds the mean squared velocity at each energy in bins of 0.005 meV, on up to eight randomly shifted k-meshes.", "BoltzTraP2 interpolated the bands from 588 k-points that symmetry leaves distinct, and misses further points near the edges by about 1 meV. The crystal's lattice planes lie up to 10.7 Å apart, so each k-point near a band edge was put on a line of 12 across the zone, at right angles to those planes. As a check, the sums were repeated with lines of half as many, and with a Fourier series that is smoother from one line to the next, each time with other random shifts. That changes the given tables of Seebeck coefficients and conductivities by 3% or less, with a coefficient's size taken as at least 86 μV/K and at most 500. Any that it changes by over 5%, or doesn't give, is null, as is an axis's coefficient wherever its conductivity is. So is any mass or power factor that rests on one, or itself changes by over 10%, or whose best doping isn't settled.", "The undoped crystal's own electrons and holes change the coefficient by 10 μV/K or more up to 10¹⁸ per cm³ at 900 K, and the second set's often at heavier doping and lower temperature too. Those values hang on the gap, and on giving electrons and holes the same relaxation time.", "The undoped values hang on the gap, and the coefficient above all on the assumption that electrons and holes have the same relaxation time. At 600 K they hold only for a perfect crystal, since a real one's defects can outnumber so few carriers. At 300 K so few carriers cross the gap that they aren't given.", "The highest power factor is sought among the dopings of 10¹⁷ to 10²¹ per cm³ that give the coefficient the carriers' own sign, and leave the Fermi level within 0.5 eV of the gap. At 900 K it is still rising at one of those limits.", "The remaining notes are on the crystal's structure and ground state.", "At its size, the gap in r²SCAN is typically 20 to 40% too narrow, by our tests, and can be under half the real one."]}, "run_times": {"this_property": ["r²SCAN+SOC single point with band energies, 6 runs (14 atoms, 96 k-points): from 11 s (bands at 15 k-points) to 30 s (bands at 100 k-points) on 16 vCPUs (Intel Xeon), summing to 2.0 min.", "Gaussian-process model of a hybrid's correction to the bands, 3 runs: 1 s each on 4 vCPUs (Intel Xeon), summing to 3 s.", "HSE06+SOC single point with band energies, 2 runs (14 atoms, 24 k-points, light settings): 56 s (bands at 18 k-points) and 91 s (bands at 12 k-points) on 16 vCPUs (Intel Xeon).", "r²SCAN+SOC single point with band energies, 3 runs (14 atoms, 96 k-points): from 45 s (bands at 106 k-points) to 52 s (bands at 107 k-points) on 16 vCPUs (Intel Xeon), summing to 2.4 min.", "BoltzTraP2, band interpolation and Boltzmann transport, 3 runs (14 atoms, 8 bands): from 10 s (432 irreducible k-points) to 14 s (588 irreducible k-points) on 4 vCPUs (AMD EPYC), summing to 36 s.", "BoltzTraP2, band interpolation and search for valleys (14 atoms, 8 bands, 274 irreducible k-points): 4 s on 4 vCPUs (AMD EPYC).", "Together these used 1.9 vCPU-hours."]}}